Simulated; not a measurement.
{"formula": "MoFe14Ga", "space_group": "Cmmm", "property": "Bader charges", "method": {"name": "r²SCAN, with Bader's analysis of the density", "program": "our DFT code", "known_error": "In our tests on over 100 crystals, our DFT code's and VASP's mean charges of an element differed by 0.01 e in the median, and by about 0.3 e at most, in perchlorates, where our DFT code's match a calculation with all the electrons."}, "notes": ["Sites are numbered by element in the order of the structure's list, and are given only where an element's atoms differ by 0.05 e or more.", "A Bader charge is not an oxidation state: in a salt it's usually smaller, and in an alloy it also counts how the atoms share the space.", "Our own script averages the atoms' charges, and gives any maximum of the density on a bond between two like atoms of a non-metal or metalloid to those atoms.", "Electrons between the atoms, as in an electride, count as an atom's unless the density has a maximum there.", "The remaining notes are on the crystal's structure and ground state.", "r²SCAN puts the magnetic metals Cr, Fe and Co too low in energy beside many of their compounds, so one that has been made can seem unstable, most of all where that element is among its competing phases.", "r²SCAN can give a metal moments that are too large, or that the real one lacks, and can choose the wrong order."], "values": {"mean_charges_e": {"Mo": 0.23, "Fe": -0.01, "Ga": -0.14}, "charges_of_unlike_sites_e": {"Fe1": 0.0, "Fe2": 0.0, "Fe3": -0.09, "Fe4": 0.04, "Fe5": 0.03, "Fe6": -0.03}, "mean_basin_volumes_Å3": {"Mo": 14.6, "Fe": 11.8, "Ga": 13.1}}, "structure": {"cell": {"a": 5.828, "b": 8.135, "c": 8.141}, "sites": [["Mo", "2a", 0, 0, 0], ["Fe", "2c", 0.5, 0, 0.5], ["Fe", "2d", 0, 0, 0.5], ["Fe", "4e", 0.25, 0.25, 0], ["Fe", "4f", 0.25, 0.25, 0.5], ["Fe", "8n", 0, 0.252, 0.2507], ["Fe", "8o", 0.2479, 0, 0.2572], ["Ga", "2b", 0.5, 0, 0]], "relaxed_in": "r²SCAN", "starting_structure": "a calculated one from the Alexandria database"}, "ground_state": {"method": "r²SCAN", "program": "our DFT code", "energy_above_hull_meV_per_atom": 51, "magnetic_order": "ferrimagnetic"}, "run_times": {"this_property": ["Our DFT code, r²SCAN single point with Bader charges (16 atoms, 1,024 k-points, spin-polarised): 79 s on 16 vCPUs (AMD EPYC)."]}}